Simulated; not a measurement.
{"formula": "Ba3SrBe2O6", "space_group": "P-3m1", "property": "spin–orbit splittings at the band edges", "method": {"name": "r²SCAN with spin–orbit coupling", "program": "dft", "known_error": "In our tests on 11 semiconductors with no atom heavier than tellurium, r²SCAN's split-off energies were typically 5% under the measured ones (in Carrier and Wei, arXiv:cond-mat/0403409), while its gaps are usually too narrow, and its spin splittings have had only one test against measurement (Sakano et al., arXiv:1205.3005)."}, "notes": ["The bands, and so the gap, were made self-consistent with spin–orbit coupling, with no atom moved.", "The crystal has an inversion, which with time reversal keeps every level twofold, so no band's spins are split.", "The remaining notes are on the crystal's structure and ground state.", "The gap in r²SCAN is typically 20 to 30% too narrow, by our tests."], "structure": {"cell": {"a": 5.886, "c": 6.936}, "sites": [["Ba", "1a", 0, 0, 0], ["Ba", "2d", "1/3", "2/3", 0.3145], ["Sr", "1b", 0, 0, 0.5], ["Be", "2d", "1/3", "2/3", 0.7434], ["O", "6i", 0.1833, 0.8167, 0.7248]], "relaxed_in": "r²SCAN", "starting_structure": "a calculated one from the Alexandria database"}, "values": {"r²SCAN_gap_without_the_coupling_eV": 2.79, "r²SCAN_gap_with_the_coupling_eV": 2.8, "valence_top_at": "Γ", "conduction_bottom_at": "Γ", "valence_spin_splitting_meV": 0, "valence_spin_splitting_coefficient_α_eV_Å": 0, "conduction_spin_splitting_meV": 0, "conduction_spin_splitting_coefficient_α_eV_Å": 0}, "ground_state": {"method": "r²SCAN", "program": "dft", "energy_above_hull_meV_per_atom": 92, "magnetic_order": "none"}, "notes_on_the_results": {"notes": ["Without the coupling, neither edge is a threefold level that lies clear of the other bands, so no split-off energy is given."]}, "run_times": {"this_property": ["r²SCAN+SOC single point with band energies (12 atoms, 4×4×4 k-mesh, with a search for the band edges over many further k-points): 8 s on 16 vCPUs (Intel Xeon)."]}}